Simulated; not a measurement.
{"formula": "HfPt", "space_group": "Cmcm", "property": "relaxed structure and ground state", "method": {"name": "MS2", "program": "VASP 6.6.1", "in_general": "The crystal is relaxed with density functional theory in VASP, a plane-wave PAW code, using MS2, a meta-GGA functional, with spin. DFT starts from a learned potential's guess (PET-MAD or PET-OMat) where that lies near the starting structure, and from the starting structure too where the guess goes far. A few collinear magnetic orders are tried wherever a moment survives, and the relaxation keeps the starting symmetry unless such an order lowers it. All this is at 0 K, for perfectly ordered crystals, without zero-point energy, spin–orbit coupling, a Hubbard U or long-range dispersion forces. VASP gives the energies, forces and stresses, and our own optimiser moves the atoms and the cell, with the stress corrected for the finite cutoff. In our tests, runs on one structure settled in states up to 0.17 eV per atom apart, and volumes were up to 8% too small."}, "values": {"volume_Å3_per_atom": 18.16, "density_g_per_cm3": 17.08, "formation_energy_eV_per_atom": -1.115, "band_gap_eV": 0.0, "magnetic_order": "none"}, "structure": {"cell": {"a": 3.335, "b": 10.223, "c": 4.263}, "sites": [["Hf", "4c", 0, 0.1426, 0.25], ["Pt", "4c", 0, 0.4086, 0.25]], "relaxed_in": "MS2", "starting_structure": "a calculated one from the Materials Project", "before_relaxation": {"space_group": "Cmcm", "cell": {"a": 3.37, "b": 10.32, "c": 4.263}, "sites": [["Hf", "4c", 0, 0.1423, 0.25], ["Pt", "4c", 0, 0.4069, 0.25]]}}, "notes_on_the_results": {"notes": ["Relaxed HfPt: space group Cmcm, 4 atoms in the primitive cell, 18.16 Å³ per atom, 17.08 g/cm³", "Neighbours: Hf has 7 Pt (1 at 2.72, 4 at 2.76 and 2 at 2.92 Å) and 6 Hf (2 at 3.33 and 4 at 3.49 Å). Pt has 7 Hf (1 at 2.72, 4 at 2.76 and 2 at 2.92 Å) and 2 Pt at 2.84 Å.", "Formation energy: −1.115 eV per atom, from hcp Hf (space group P6_3/mmc) and fcc Pt (space group Fm-3m).", "Magnetism: no moments. No lower state came from starting with parallel spins.", "Band gap (MS2): none, so it is a metal. The density of states at the Fermi level, averaged over about 0.1 eV, is 0.43 per eV per atom."]}, "run_times": {"this_calculation": ["VASP, MS2 single point, 3 runs (4 atoms, light settings): from 36 s (72 k-points, spin-polarised) to 66 s (320 k-points, spin-polarised) on 4 vCPUs (AMD EPYC), summing to 2.6 min.", "The learned potential PET-OMat, finite-difference Hessian to precondition DFT's relaxation, 2 runs (4 atoms): 9 to 13 s each on 4 vCPUs (AMD EPYC).", "VASP, MS2 relaxation (4 atoms, 240 k-points, 3 steps): 2.5 min on 4 vCPUs (AMD EPYC).", "VASP, MS2 relaxation (4 atoms, 1,536 k-points, 3 steps): 4.2 min on 16 vCPUs (AMD EPYC).", "VASP, MS2 single point with band energies (4 atoms, 576 k-points, bands at 261 k-points): 1.8 min on 16 vCPUs (Intel Xeon).", "Together these used 2.0 vCPU-hours."]}}